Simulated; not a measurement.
{"formula": "Ac2SnO2", "space_group": "I4/mmm", "property": "electric field gradients and quadrupole couplings", "method": {"name": "r²SCAN+rVV10", "program": "dft", "known_error": "In our tests on 74 crystals, none a known magnet or with a U, 83 quadrupole couplings lay typically 10% from the measured ones, but small ones can be far off, and in four salts with nearly degenerate d orbitals Fe's Mössbauer splittings were mostly 1.6 to 3 times too large."}, "notes": ["The gradients are for atoms at rest. Vzz is the tensor's principal value of largest size. A coupling is the size of eQVzz/h, for the isotope's tabulated quadrupole moment Q (Stone, IAEA, INDC(NDS)-0833, 2021).", "Spin–orbit coupling is left out, which can move the gradients at and beside Sn. In our tests it moved some heavy elements' by next to nothing, and Bi's in Bi₂Se₃ by over half.", "We haven't compared a gradient at Ac with measurement, so the known error doesn't cover it.", "The gradients are those of the magnetic state, whose order, uneven filling of the orbitals or slight distortion can give a site a gradient or an asymmetry that the structure's symmetry forbids. Where it makes a site's atoms differ, the largest is given. An NQR line leaves out the hyperfine field of that order, which would split it.", "The remaining notes are on the crystal's structure and ground state.", "The ground state's two gaps alone don't show whether spin–orbit coupling has inverted the bands.", "r²SCAN+rVV10 can choose the wrong magnetic order, or give one to a crystal that really has none."], "caution": "The crystal's structure or ground state is in some doubt; see the notes after the results.", "values": {"sites": {"Ac": {"Vzz_1e21_V_per_m2": 6.78, "asymmetry": 0.0}, "Sn": {"Vzz_1e21_V_per_m2": -45.4, "asymmetry": 0.0}, "O": {"Vzz_1e21_V_per_m2": 0.87, "asymmetry": 0.0, "Vzz_axis": "along c", "isotope": "17O", "quadrupole_coupling_size_MHz": 0.54, "highest_NQR_line_MHz": 0.162}}}, "structure": {"cell": {"a": 4.123, "c": 15.258}, "sites": [["Ac", "4e", 0, 0, 0.3359], ["Sn", "2a", 0, 0, 0], ["O", "4d", 0, 0.5, 0.25]], "relaxed_in": "r²SCAN+rVV10", "starting_structure": "a calculated one from the Alexandria database"}, "ground_state": {"method": "r²SCAN+rVV10", "program": "dft", "energy_above_hull_meV_per_atom": 0, "magnetic_order": "antiferromagnetic"}, "notes_on_the_results": {"notes": ["By Löwdin's projections, O's p orbital along the axis of Vzz holds 1.60 electrons, and the two across it 1.61 each on average. These counts move charge from anions to cations, so they compare only between sites with like neighbours, and to about 0.03 electron. In our tests an imbalance of under 0.2 electron followed the gradient poorly.", "The remaining notes are on the crystal's structure and ground state.", "In r²SCAN+rVV10, a gap as narrow as this crystal's is often half the real one, or less."]}, "run_times": {"this_property": ["r²SCAN+rVV10 single point with electric field gradients (10 atoms, 160 k-points, spin-polarised): 35 s on 16 vCPUs (Intel Xeon).", "r²SCAN+rVV10 single point (10 atoms, 160 k-points, spin-polarised): 29 s on 16 vCPUs (Intel Xeon).", "Together these used 17 vCPU-minutes."]}}